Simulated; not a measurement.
{"formula": "Hg3CdSe4", "space_group": "Pmn2_1", "property": "surface energy and work function", "of": {"face": "(0 1 0)", "termination": "HgCdSe2, with Hg2Se2 at 1.25 Å beneath it as cut"}, "method": {"name": "r²SCAN+rVV10 on a slab", "program": "dft", "known_error": "In our r²SCAN tests, work functions were 0.2 eV too low on average and up to 0.7 (37 faces of 16 crystals), and five elements' mean surface energies within 21% of measurement; compounds' are untested."}, "notes": ["The surface stress is rough: in our test on one face of a metal, it went from 0.8 to 1.9 N/m with the mesh and the thickness.", "The cut breaks 3.3 Cd–Se (2.64 Å) and 3.3 Hg–Se (2.66 Å) bonds per nm², for the two new faces together.", "The slab is bare and stoichiometric. A learned potential (PET-OMat) chose its cut and starting positions, from which r²SCAN+rVV10 relaxed it. A reconstruction may have been missed, and no other thickness was tried.", "The values leave out spin–orbit coupling."], "caution": "Some of these results are doubtful; see the notes after them.", "structure": {"cell": {"a": 8.668, "b": 7.508, "c": 7.099}, "sites": [["Hg", "2a", 0, 0.1659, 0], ["Hg", "4b", 0.2498, 0.333, 0.4986], ["Cd", "2a", 0, 0.8332, 0.5004], ["Se", "2a", 0, 0.1648, 0.6243], ["Se", "2a", 0, 0.8325, 0.1273], ["Se", "4b", 0.249, 0.6671, 0.6234]], "relaxed_in": "r²SCAN+rVV10", "starting_structure": "a calculated one from the Alexandria database", "slab": {"atoms": 32, "thickness_A": 15.0, "surface_cell": {"a": 7.1, "b": 8.67, "gamma": 90.0}}}, "values": {"surface_energy_J_per_m2": 0.33, "work_function_eV": null, "tensile_surface_stress_averaged_over_directions_N_per_m": 0.3, "outer_atoms_move_out_from_slab_middle_A": {"Se": 0.26, "Cd": -0.68, "Hg": -0.66}}, "ground_state": {"method": "r²SCAN+rVV10", "program": "dft", "energy_above_hull_meV_per_atom": 25, "magnetic_order": "none"}, "notes_on_the_results": {"notes": ["The crystal has next to no gap, but the slab has one of 0.57 eV, and its Fermi level is taken at the middle of that. So its levels are unreliable, and aren't given as values.", "The atoms of so soft a crystal can stay where the learned potential left them, with forces under the limit, so the outer atoms' moves are unsure.", "Another cut of this face gives 0.27 J/m².", "The remaining notes are on the crystal's structure and ground state.", "The ground state's bands, in r²SCAN+rVV10, touch or overlap only slightly, and that functional can close a real gap."]}, "run_times": {"this_property": ["The learned potential PET-OMat, first guess at the structure, which DFT may not use (16 atoms): 16 s on 4 vCPUs (AMD EPYC).", "The learned potential PET-OMat, screening and relaxations of candidate slabs, 3 runs (at most 112 atoms): from 46 s (1 face) to 4.7 min (13 faces) on 16 vCPUs (AMD EPYC), summing to 6.6 min.", "r²SCAN+rVV10 relaxation in a fixed cell, 2 runs (32 atoms, 24 k-points, cell with vacuum): 8 s (6 steps) and 8 s (7 steps) on one H100 GPU.", "r²SCAN+rVV10 relaxation in a fixed cell, 2 runs (32 atoms, 30 k-points, cell with vacuum): 91 s (5 steps) and 3.1 min (7 steps) on 16 vCPUs (AMD EPYC).", "r²SCAN+rVV10 single point, 6 runs: from 2.4 min (16 atoms, 504 k-points) to 5.5 min (16 atoms, 480 k-points) on 4 vCPUs, summing to 21 min.", "r²SCAN+rVV10 single point (32 atoms, 64 k-points, cell with vacuum): 2.0 min on 16 vCPUs (AMD EPYC).", "r²SCAN+rVV10 single point with band energies (32 atoms, 40 k-points, bands at 14 k-points, cell with vacuum): 98 s on 16 vCPUs (AMD EPYC).", "r²SCAN+rVV10 single point with band energies, 4 runs (32 atoms, cell with vacuum): from 84 s (56 k-points, bands at 16 k-points) to 2.7 min (64 k-points, bands at 20 k-points) on 16 vCPUs (AMD EPYC), summing to 8.1 min.", "r²SCAN+rVV10 relaxation in a fixed cell (32 atoms, 30 k-points, cell with vacuum, 5 steps): 78 s on 16 vCPUs (AMD EPYC).", "r²SCAN+rVV10 single point (32 atoms, 56 k-points, cell with vacuum): 63 s on 16 vCPUs (AMD EPYC).", "Together these used 8.2 vCPU-hours and 16 s of an H100.", "These runs were for 5 cuts of its faces together."]}}